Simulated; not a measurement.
{"formula": "Li3Co3(PO4)4", "space_group": "P1", "property": "band gap", "method": {"name": "HSE06, without phonons or spin–orbit coupling", "program": "dft", "known_error": "In our tests on 44 magnetic insulators of 3d metals, HSE06 missed the measured gap, mostly an edge of absorption, by 0.7 eV on average, and was usually too wide."}, "notes": ["The least direct gap is taken within one spin.", "Coordinates of k are in the reciprocal axes of the conventional cell.", "The remaining notes are on the crystal's structure and ground state.", "r²SCAN+U can choose the wrong magnetic order, or give one to a crystal that really has none."], "caution": "The crystal's structure or ground state is in some doubt; see the notes after the results.", "values": {"band_gap_eV": 2.37, "gap_type": "between opposite spins", "valence_top_at": "zone-boundary point k = (0, 0.5, 0.5)", "conduction_bottom_at": "zone-boundary point k = (0.5, 0, 0.5)", "least_direct_gap_eV": 2.5, "least_direct_gap_at": "zone-boundary point k = (0, 0, 0.5)", "sizes_of_the_largest_moments_within_atomic_spheres_μB": {"Co": 3.14, "O": 0.11}}, "structure": {"cell": {"a": 5.034, "b": 7.507, "c": 7.801, "alpha": 88.13, "beta": 89.48, "gamma": 86.64}, "sites": [["Li", "1a", 0, 0, 0], ["Li", "1a", 0.1823, 0.8163, 0.729], ["Li", "1a", 0.7035, 0.3043, 0.5025], ["Co", "1a", 0.0868, 0.9307, 0.3755], ["Co", "1a", 0.4622, 0.5068, 0.2315], ["Co", "1a", 0.5938, 0.4005, 0.8504], ["P", "1a", 0.0404, 0.6029, 0.061], ["P", "1a", 0.1357, 0.2132, 0.6709], ["P", "1a", 0.5536, 0.1063, 0.1684], ["P", "1a", 0.6225, 0.7143, 0.5559], ["O", "1a", 0.032, 0.7546, 0.9358], ["O", "1a", 0.0481, 0.1609, 0.4879], ["O", "1a", 0.1457, 0.0556, 0.7926], ["O", "1a", 0.1459, 0.6546, 0.2425], ["O", "1a", 0.2725, 0.4563, 0.027], ["O", "1a", 0.2838, 0.0194, 0.1748], ["O", "1a", 0.4076, 0.8587, 0.5095], ["O", "1a", 0.4093, 0.2967, 0.6612], ["O", "1a", 0.5398, 0.2632, 0.2914], ["O", "1a", 0.5506, 0.6392, 0.7365], ["O", "1a", 0.6281, 0.1743, 0.9863], ["O", "1a", 0.6358, 0.5594, 0.4293], ["O", "1a", 0.7726, 0.5148, 0.071], ["O", "1a", 0.7733, 0.9668, 0.2236], ["O", "1a", 0.8973, 0.7946, 0.5522], ["O", "1a", 0.9257, 0.3604, 0.7233]], "relaxed_in": "r²SCAN+U (U = 2.3 eV on Co)", "starting_structure": "a calculated one from the Alexandria database"}, "ground_state": {"method": "r²SCAN+U", "program": "dft", "energy_above_hull_meV_per_atom": 43, "band_gap_eV": 1.02, "magnetic_order": "ferrimagnetic", "kind_of_order_is_decided_in_this_method": false}, "notes_on_the_results": {"notes": ["The valence top is in the minority spin, and the conduction bottom in the other.", "The remaining notes are on the crystal's structure and ground state.", "Started from a learned potential's guess instead, DFT relaxes the crystal into another form, with space group P1 and 11.50 Å³ per atom, which is 4 meV per atom lower.", "Another structure of this formula, one from the Materials Project in space group P2_1, lies 7 meV per atom below the crystal."]}, "run_times": {"this_property": ["HSE06 single point with band energies (26 atoms, 32 k-points, bands at 4 k-points, spin-polarised): 6.8 min on 16 vCPUs (Intel Xeon)."]}}